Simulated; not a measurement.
{"formula": "MgIrCuSn", "space_group": "F-43m", "property": "plasma frequency and Fermi velocity", "method": {"name": "r²SCAN", "program": "The DFT code and BoltzTraP2 26.3.1", "known_error": "In our tests on 28 metals, its plasma frequencies missed the measured ones by 13% in the median and were mostly too high, most of all in the magnets Fe and FeSn, at 1.7 and 2.6 times the measured."}, "notes": ["BoltzTraP2 interpolated the bands from 120 irreducible k-points. The sums over the Fermi surface are at 300 K, without spin–orbit coupling. The plasma frequency is Drude's, unscreened. All electrons are taken to have one mean free path λ, which isn't calculated. Correlations that make electrons heavier are left out."], "values": {"plasma_frequency_eV": 6.82, "rms_fermi_velocity_1e5_m_per_s": 8.58, "resistivity_times_mean_free_path_1e-16_ohm_m2": 9.31}, "structure": {"cell": {"a": 6.326}, "sites": [["Mg", "4a", 0, 0, 0], ["Ir", "4c", 0.25, 0.25, 0.25], ["Cu", "4d", 0.75, 0.75, 0.75], ["Sn", "4b", 0.5, 0.5, 0.5]], "relaxed_in": "r²SCAN", "starting_structure": "a calculated one from the Open Quantum Materials Database"}, "ground_state": {"method": "r²SCAN", "program": "dft", "energy_above_hull_meV_per_atom": 106, "magnetic_order": "none"}, "notes_on_the_results": {"notes": ["On their own k-mesh, these sums have 0.38 states per eV and atom at the Fermi level."]}, "run_times": {"this_property": ["r²SCAN single point with band energies, 3 runs (4 atoms, 9×9×9 k-mesh): from 10 s (bands at 56 k-points) to 18 s (bands at 320 k-points) on 4 vCPUs (Intel Xeon), summing to 40 s.", "BoltzTraP2, band interpolation and Boltzmann transport, 2 runs (4 atoms, 3 bands): 11 s (56 irreducible k-points) and 12 s (120 irreducible k-points) on 4 vCPUs (AMD EPYC).", "Together these used 4.2 vCPU-minutes."]}}